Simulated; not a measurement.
{"series": "4 layers of H-MoTe₂", "what_changes": "the stacking", "about": "These values are gathered from the members' own records, and the series may have further members that aren't given here. A pair of members is compared in the methods that have both. The methods disagree on it if two put it in opposite orders, each by more than any stated margin, and it's otherwise too close to tell if one is within that margin. Signs are counted likewise. A percentage is null where the mean size is within the margin. Agreement between methods doesn't show that they're right.", "quantities": [{"quantity": "the potential's step, in mV", "methods_and_checks": ["Plane-wave PAW DFT in VASP, for free-standing layers with static nuclei, each in its method's own structure. Any values in HSE06 or the RPA are instead single points on the r²SCAN+rVV10 structures. Each layer's type of structure is assumed, and it may never have been made in that form. A stacking's letters are its planes' sites from the bottom, with capitals for the anions and a space between layers. A step is the electrostatic potential in the vacuum above less that below. r²SCAN+rVV10's steps are 10% off measured ones in bilayers and 20% in thicker stacks, for BN and dichalcogenides. It puts MoS₂'s above those of WS₂, MoSe₂ and WSe₂, where the one study of all four puts it lowest. Binding energies and gaps weren't checked against measurements. "], "members": [{"member": "AbA BaB AbA BaB", "r²SCAN+rVV10": 0.0, "LDA": 0.0, "HSE06-D3(BJ)": 0.0}, {"member": "AbA BaB AcA CaC", "r²SCAN+rVV10": -52.4, "LDA": -69.2, "HSE06-D3(BJ)": -52.4}, {"member": "AbA BcB AbA BaB", "r²SCAN+rVV10": 0.2, "LDA": -1.1, "HSE06-D3(BJ)": 0.1}, {"member": "AbA BcB AbA BcB", "r²SCAN+rVV10": -51.6, "LDA": -70.3, "HSE06-D3(BJ)": -51.6}, {"member": "AbA BcB CaC AbA", "r²SCAN+rVV10": -157.6, "LDA": -209.0, "HSE06-D3(BJ)": -157.5}, {"member": "AbA BcB CaC AcA", "r²SCAN+rVV10": -105.1, "LDA": -139.9, "HSE06-D3(BJ)": -105.3}, {"member": "AbA BcB CaC BcB", "r²SCAN+rVV10": -53.0, "LDA": -69.3, "HSE06-D3(BJ)": -53.1}, {"member": "AbA BcB CbC AcA", "r²SCAN+rVV10": 0.0, "LDA": 0.0, "HSE06-D3(BJ)": 0.0}, {"member": "AbA BcB CbC BaB", "r²SCAN+rVV10": -104.2, "LDA": -138.9, "HSE06-D3(BJ)": -104.2}, {"member": "AbA BcB CbC BcB", "r²SCAN+rVV10": -52.2, "LDA": -70.0, "HSE06-D3(BJ)": -52.3}, {"member": "AbA CaC AbA BaB", "r²SCAN+rVV10": -0.9, "LDA": 0.1, "HSE06-D3(BJ)": -1.1}, {"member": "AbA CaC AbA BcB", "r²SCAN+rVV10": -53.3, "LDA": -69.3, "HSE06-D3(BJ)": -53.3}, {"member": "AbA CaC AcA CaC", "r²SCAN+rVV10": 51.7, "LDA": 69.2, "HSE06-D3(BJ)": 51.6}, {"member": "AbA CaC AcA CbC", "r²SCAN+rVV10": 0.0, "LDA": 0.0, "HSE06-D3(BJ)": 0.1}, {"member": "AbA CaC BcB CbC", "r²SCAN+rVV10": 104.8, "LDA": 138.9, "HSE06-D3(BJ)": 104.6}], "agreement": {"margin": 2.0, "all methods": {"on_each_member's_sign": {"agree": 10, "disagree": 0, "too_close_to_tell": 5}, "on_each_pair's_order": {"agree": 84, "disagree": 0, "too_close_to_tell": 21}}, "LDA against r²SCAN+rVV10": {"on_each_member's_sign": {"agree": 10, "disagree": 0, "too_close_to_tell": 5}, "on_each_pair's_order": {"agree": 84, "disagree": 0, "too_close_to_tell": 21}, "mean_difference": -10.3, "mean_absolute_difference_as_percent_of_the_mean_size": 33.1, "mean_absolute_difference_in_changes_between_members_as_percent_of_their_mean_size": 33.1}, "HSE06-D3(BJ) against r²SCAN+rVV10": {"on_each_member's_sign": {"agree": 10, "disagree": 0, "too_close_to_tell": 5}, "on_each_pair's_order": {"agree": 84, "disagree": 0, "too_close_to_tell": 21}, "mean_difference": -0.0533, "mean_absolute_difference_as_percent_of_the_mean_size": 0.2, "mean_absolute_difference_in_changes_between_members_as_percent_of_their_mean_size": 0.2}}}, {"quantity": "the binding energy per interface, in meV/Å²"}, {"quantity": "the gap, in eV", "methods_and_checks": ["Plane-wave PAW DFT in VASP, for free-standing layers with static nuclei, each in its method's own structure. Any values in HSE06 or the RPA are instead single points on the r²SCAN+rVV10 structures. Each layer's type of structure is assumed, and it may never have been made in that form. A stacking's letters are its planes' sites from the bottom, with capitals for the anions and a space between layers. A step is the electrostatic potential in the vacuum above less that below. r²SCAN+rVV10's steps are 10% off measured ones in bilayers and 20% in thicker stacks, for BN and dichalcogenides. It puts MoS₂'s above those of WS₂, MoSe₂ and WSe₂, where the one study of all four puts it lowest. Binding energies and gaps weren't checked against measurements. "], "members": [{"member": "AbA BaB AbA BaB", "r²SCAN+rVV10": 0.981, "LDA": 0.732, "HSE06": 1.308}, {"member": "AbA BaB AcA CaC", "r²SCAN+rVV10": 0.994, "LDA": 0.737, "HSE06": 1.326}, {"member": "AbA BcB AbA BaB", "r²SCAN+rVV10": 1.011, "LDA": 0.777, "HSE06": 1.344}, {"member": "AbA BcB AbA BcB", "r²SCAN+rVV10": 1.033, "LDA": 0.804, "HSE06": 1.369}, {"member": "AbA BcB CaC AbA", "r²SCAN+rVV10": 1.007, "LDA": 0.755, "HSE06": 1.336}, {"member": "AbA BcB CaC AcA", "r²SCAN+rVV10": 1.002, "LDA": 0.743, "HSE06": 1.336}, {"member": "AbA BcB CaC BcB", "r²SCAN+rVV10": 1.022, "LDA": 0.785, "HSE06": 1.359}, {"member": "AbA BcB CbC AcA", "r²SCAN+rVV10": 1.005, "LDA": 0.761, "HSE06": 1.336}, {"member": "AbA BcB CbC BaB", "r²SCAN+rVV10": 1.003, "LDA": 0.763, "HSE06": 1.334}, {"member": "AbA BcB CbC BcB", "r²SCAN+rVV10": 0.992, "LDA": 0.744, "HSE06": 1.321}, {"member": "AbA CaC AbA BaB", "r²SCAN+rVV10": 1.013, "LDA": 0.766, "HSE06": 1.346}, {"member": "AbA CaC AbA BcB", "r²SCAN+rVV10": 1.023, "LDA": 0.783, "HSE06": 1.355}, {"member": "AbA CaC AcA CaC", "r²SCAN+rVV10": 0.992, "LDA": 0.748, "HSE06": 1.322}, {"member": "AbA CaC AcA CbC", "r²SCAN+rVV10": 1.007, "LDA": 0.772, "HSE06": 1.339}, {"member": "AbA CaC BcB CbC", "r²SCAN+rVV10": 0.997, "LDA": 0.751, "HSE06": 1.326}], "agreement": {"margin": 0.01, "all methods": {"on_each_member's_sign": {"agree": 15, "disagree": 0}, "on_each_pair's_order": {"agree": 21, "disagree": 29, "too_close_to_tell": 55}}, "LDA against r²SCAN+rVV10": {"on_each_member's_sign": {"agree": 15, "disagree": 0}, "on_each_pair's_order": {"agree": 62, "disagree": 0, "too_close_to_tell": 43}, "mean_difference": -0.244, "mean_absolute_difference_as_percent_of_the_mean_size": 24.3, "mean_absolute_difference_in_changes_between_members_as_percent_of_their_mean_size": 62.6}, "HSE06 against r²SCAN+rVV10": {"on_each_member's_sign": {"agree": 15, "disagree": 0}, "on_each_pair's_order": {"agree": 62, "disagree": 0, "too_close_to_tell": 43}, "mean_difference": 0.332, "mean_absolute_difference_as_percent_of_the_mean_size": 33.0, "mean_absolute_difference_in_changes_between_members_as_percent_of_their_mean_size": 19.8}}}]}